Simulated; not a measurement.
{"formula": "Cd2OSe", "space_group": "Pnma", "property": "Bader charges", "method": {"name": "r²SCAN, with Bader's analysis of the density", "program": "our DFT code", "known_error": "In our tests on over 100 crystals, our DFT code's and VASP's mean charges of an element differed by 0.01 e in the median, and by about 0.3 e at most, in perchlorates, where our DFT code's match a calculation with all the electrons."}, "notes": ["Sites are numbered by element in the order of the structure's list, and are given only where an element's atoms differ by 0.05 e or more.", "A Bader charge is not an oxidation state: in a salt it's usually smaller, and in an alloy it also counts how the atoms share the space.", "Our own script averages the atoms' charges, and gives any maximum of the density on a bond between two like atoms of a non-metal or metalloid to those atoms.", "Electrons between the atoms, as in an electride, count as an atom's unless the density has a maximum there."], "caution": "The crystal's structure or ground state is in some doubt; see the notes after the results.", "values": {"mean_charges_e": {"Cd": 1.04, "O": -1.2, "Se": -0.88}, "charges_of_unlike_sites_e": {"Cd1": 1.0, "Cd2": 1.08}, "mean_basin_volumes_Å3": {"Cd": 18.5, "O": 14.8, "Se": 29.5}}, "structure": {"cell": {"a": 6.108, "b": 3.805, "c": 13.996}, "sites": [["Cd", "4c", 0.1328, 0.25, 0.1899], ["Cd", "4c", 0.2915, 0.25, 0.9127], ["O", "4c", 0.2764, 0.25, 0.3299], ["Se", "4c", 0.2359, 0.25, 0.5706]], "relaxed_in": "r²SCAN", "starting_structure": "a calculated one from the Open Quantum Materials Database"}, "ground_state": {"method": "r²SCAN", "program": "our DFT code", "energy_above_hull_meV_per_atom": 115, "magnetic_order": "none"}, "notes_on_the_results": {"notes": ["The remaining notes are on the crystal's structure and ground state.", "Another structure of this formula, one from Alexandria in space group I-42d, lies 31 meV per atom below the crystal.", "The ground state's bands, in r²SCAN, touch or overlap only slightly, and that functional can close a real gap."]}, "run_times": {"this_property": ["Our DFT code, r²SCAN single point with Bader charges (16 atoms, 264 k-points): 19 s on 16 vCPUs (AMD EPYC)."]}}